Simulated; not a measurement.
{"formula": "InTeS", "space_group": "P2_1/c", "property": "effective masses", "method": {"name": "r²SCAN+rVV10 without spin–orbit coupling or phonons, as the bare bands' conductivity masses, averaged over each edge's carriers at 300 K", "program": "The DFT code and BoltzTraP2 26.3.1"}, "notes": ["A carrier's mass is the harmonic mean over directions.", "The distance to the next band is the least at one k-point, among the states within 0.1 eV of the edge.", "Spin–orbit coupling splits a degenerate valence top, and can make the holes' density-of-states mass lighter.", "Coordinates of k are in the reciprocal axes of the conventional cell."], "caution": "Some of these results are doubtful; see the notes after them.", "values": {"electron_mass_mₑ": 0.3, "electron_masses_by_direction_mₑ": {"at 43° from the normal to the bc plane": 0.22, "at 43° from c": 0.24, "along b": 0.74}, "electron_density_of_states_mass_mₑ": 0.5, "effective_density_of_conduction_states_at_300_K_per_cm3": 8.9e+18, "conduction_bottom_at": "near k = (0.07, 0, −0.01)", "distance_to_the_next_conduction_band_eV": 0.02, "hole_mass_mₑ": 0.39, "hole_masses_by_direction_mₑ": {"along b": 0.17, "along c": 0.57, "along a": 13}, "hole_density_of_states_mass_mₑ": 2.9, "effective_density_of_valence_states_at_300_K_per_cm3": 1.2e+20, "valence_top_at": "zone-boundary point k = (0.5, 0.5, −0.5)", "distance_to_the_next_valence_band_eV": 0.0}, "structure": {"cell": {"a": 7.084, "b": 5.665, "c": 8.256, "beta": 90.53}, "sites": [["In", "4e", 0.1486, 0.1935, 0.3741], ["Te", "4e", 0.4785, 0.684, 0.6165], ["S", "4e", 0.0533, 0.7498, 0.8772]], "relaxed_in": "r²SCAN+rVV10", "starting_structure": "a calculated one from the Alexandria database"}, "ground_state": {"method": "r²SCAN+rVV10", "program": "dft", "energy_above_hull_meV_per_atom": 58, "magnetic_order": "none"}, "notes_on_the_results": {"notes": ["Two bands meet at the valence top.", "The gap of these bands, 0.11 eV, is well under HSE06's with spin–orbit coupling, 0.48, so a light band's mass is probably too light.", "The interpolation failed our checks on a uniform k-mesh of 160 points, so these masses are from one of 420, with any finer points near the band edges.", "The remaining notes are on the crystal's structure and ground state.", "In r²SCAN+rVV10, a gap as narrow as this crystal's is often half the real one, or less."], "on_the_method": {"known_error": "These bands' gap is far from HSE06's, which our tests don't cover, and a light band's mass can then be off by a factor of two or more."}}, "run_times": {"this_property": ["r²SCAN+rVV10 single point with band energies, 12 runs (12 atoms, 72 k-points): from 7 s (bands at 53 k-points) to 36 s (bands at 735 k-points) on 16 vCPUs (AMD EPYC), summing to 4.0 min.", "r²SCAN+rVV10 single point with band energies, 2 runs (12 atoms, 72 k-points, bands at 1 k-point): 12 to 13 s each on 4 vCPUs (AMD EPYC).", "BoltzTraP2, band interpolation and Boltzmann transport (12 atoms, 4 bands, 769 irreducible k-points): 30 s on 4 vCPUs (AMD EPYC).", "BoltzTraP2, band interpolation and Boltzmann transport (12 atoms, 4 bands, 2,151 irreducible k-points): 1.8 min on 32 vCPUs (Intel Xeon).", "Together these used 2.1 vCPU-hours."]}}